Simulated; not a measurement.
{"formula": "ScPd6As", "space_group": "P4/mmm", "property": "electric field gradients and quadrupole couplings", "method": {"name": "r²SCAN", "program": "dft", "known_error": "In our tests on 74 crystals, 83 quadrupole couplings of various elements lay typically 10% from the measured ones, and within 25% four times in five, though small ones can be far off."}, "notes": ["The gradients are for atoms at rest. Vzz is the tensor's principal value of largest size. A coupling is the size of eQVzz/h, for the isotope's tabulated quadrupole moment Q (Stone, IAEA, INDC(NDS)-0833, 2021). A site's number counts its element's sites in the structure's order."], "caution": "Some of these results are doubtful; see the notes after them.", "structure": {"cell": {"a": 3.944, "c": 7.909}, "sites": [["Sc", "1a", 0, 0, 0], ["Pd", "1c", 0.5, 0.5, 0], ["Pd", "1d", 0.5, 0.5, 0.5], ["Pd", "4i", 0, 0.5, 0.2541], ["As", "1b", 0, 0, 0.5]], "relaxed_in": "r²SCAN", "starting_structure": "a calculated one from the Alexandria database"}, "values": {"sites": {"Sc": {"Vzz_1e21_V_per_m2": 0.61, "asymmetry": 0.0, "isotope": "45Sc", "quadrupole_coupling_size_MHz": 3.26, "highest_NQR_line_MHz": 0.698}, "Pd1": {"Vzz_1e21_V_per_m2": null}, "Pd2": {"Vzz_1e21_V_per_m2": null}, "Pd3": {"Vzz_1e21_V_per_m2": null}, "As": {"Vzz_1e21_V_per_m2": 1.53, "asymmetry": 0.0, "Vzz_axis": "along c", "isotope": "75As", "quadrupole_coupling_size_MHz": 11.5, "highest_NQR_line_MHz": 5.76}}}, "ground_state": {"method": "r²SCAN", "program": "dft", "energy_above_hull_meV_per_atom": 113, "magnetic_order": "none"}, "notes_on_the_results": {"notes": ["In 10²¹ V/m², Vzz comes out as −8.45 (asymmetry 0.00) at Pd1, −9.28 (asymmetry 0.00) at Pd2 and −8.4 (asymmetry 0.23) at Pd3. That isn't given as a value, since it's what is left of large parts that cancel, on which our codes have disagreed.", "By Löwdin's projections, As's p orbital along the axis of Vzz holds 1.09 electrons, and the two across it 1.11 each on average. These counts move charge from anions to cations, so they compare only between sites with like neighbours, and to about 0.03 electron. In our tests an imbalance of under 0.2 electron followed the gradient poorly.", "At Sc, a coarser mesh of k-points may change the gradient by up to a quarter, or by 0.04 × 10²¹ V/m² where it is small."]}, "run_times": {"this_property": ["r²SCAN single point with electric field gradients (8 atoms, 3,150 k-points): 37 s on 16 vCPUs (Intel Xeon).", "r²SCAN single point with electric field gradients (8 atoms, 1,536 k-points): 40 s on 4 vCPUs (Intel Xeon).", "r²SCAN single point (8 atoms, 810 k-points): 34 s on 4 vCPUs (Intel Xeon).", "Together these used 15 vCPU-minutes."]}}